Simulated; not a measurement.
{"formula": "Zn0.75Mg0.25Al2O4", "space_group": "Fd-3m", "property": "random alloy", "of": {"alloy": "Zn1-xMgxAl2O4", "x": 0.25}, "method": {"name": "r²SCAN on a special quasirandom cell of 112 atoms, at 0 K and without the entropy of mixing; the gap is HSE06's without spin–orbit coupling, self-consistent on one k-point, plus what a dense mesh adds in the end members, and with degenerate band edges averaged", "program": "The DFT code, and icet 4.0 for the arrangement"}, "notes": ["In our tests two codes' mixing energies differed by up to 1.3 meV per atom, which here would be 0.05 eV in the interaction parameter.", "The cell holds only 4 Mg atoms, so it is a rough stand-in for a random alloy, above all for the bowing.", "The distances are means over each shared site's 4 nearest atoms.", "The formation energy is relative to hcp Mg, hcp Zn, fcc Al and O₂ molecules.", "Our list of phases has no other structure of this formula, so none was compared."], "caution": "Some of these results are doubtful; see the notes after them.", "values": {"band_gap_eV": 6.22, "band_gap_with_spin_orbit_eV": 6.22, "gap_type": null, "valence_top_at": "Γ", "conduction_bottom_at": "Γ", "bowing_at_this_x_eV": 0.37, "end_members_gaps_in_this_structure_eV": {"ZnAl2O4": 5.99, "MgAl2O4": 7.18}, "mixing_energy_meV_per_atom": -0.5, "interaction_parameter_eV_per_shared_site": -0.02, "formation_energy_eV_per_atom": -2.986, "density_g_per_cm3": 4.36, "volume_Å3_per_atom": 9.42, "volume_above_vegards_law_percent": 0.0, "mean_nearest_neighbour_distances_Å": {"Zn–O": 1.95, "Mg–O": 1.94}}, "structure": {"origin_choice": 2, "cell": {"a": 8.081}, "sites": [[{"Zn": 0.75, "Mg": 0.25}, "8a", 0.125, 0.125, 0.125], ["Al", "16d", 0.5, 0.5, 0.5], ["O", "32e", 0.264, 0.264, 0.264]], "relaxed_in": "r²SCAN", "starting_structure": "one between the relaxed ZnAl2O4 and MgAl2O4, both begun in the structure of ZnAl2O4, which is a measured one from the Crystallography Open Database"}, "ground_state": {"method": "r²SCAN", "program": "dft", "energy_above_hull_meV_per_atom": 0}, "notes_on_the_results": {"notes": ["The direct and indirect gaps are too close to tell which is the smaller.", "The structure is the supercell's average, in ZnAl2O4's symmetry, and the atoms lie up to 0.01 Å from its sites. A learned potential took the relaxation's first steps, and DFT finished it."], "on_the_method": {"known_error": "In our tests on 19 crystals other than halides to which it gave over 6 eV, HSE06 missed the measured gap, mostly an edge of absorption, by 0.65 eV on average, and was usually too narrow."}}, "run_times": {"this_property": ["r²SCAN single point, 6 runs (14 atoms): from 4 s (4×4×4 k-mesh, spin-polarised) to 17 s (4×4×4 k-mesh) on 4 vCPUs, summing to 48 s.", "r²SCAN relaxation, 2 runs (14 atoms, 4×4×4 k-mesh, 5 steps): 6 to 11 s each on 4 vCPUs.", "r²SCAN relaxation (112 atoms, 2×2×2 k-mesh, 3 steps): 60 s on 16 vCPUs (AMD EPYC).", "r²SCAN single point with band energies, 6 runs (14 atoms): from 4 s (4×4×4 k-mesh, bands at 32 k-points) to 15 s (2×2×2 k-mesh, bands at 2 k-points) on 4 vCPUs, summing to 44 s.", "r²SCAN single point with band energies (112 atoms, 1 k-point, bands at 13 k-points): 57 s on 16 vCPUs (AMD EPYC).", "The learned potential PET-MAD, first guess at the structure, which DFT may not use (14 atoms): 21 s on 4 vCPUs (AMD EPYC).", "The learned potential PET-MAD, relaxations of the shaken end members, with the choice of their supercell (112 atoms): 92 s on 4 vCPUs (AMD EPYC).", "HSE06 single point with band energies, 4 runs (14 atoms, bands at 2 k-points): from 10 s to 19 s (both of those: 4×4×4 k-mesh) on 16 vCPUs (AMD EPYC), summing to 55 s.", "icet and the learned potential PET-MAD, search for a special quasirandom structure, and its relaxation to start DFT from (112 atoms): 61 s on 4 vCPUs (AMD EPYC).", "r²SCAN+SOC single point with band energies, 2 runs (14 atoms, 2×2×2 k-mesh, bands at 2 k-points): 8 to 29 s each on 4 vCPUs (AMD EPYC).", "HSE06 single point with unfolded bands (112 atoms, 1 k-point, bands at 2 k-points): 6.2 min on 16 vCPUs (AMD EPYC).", "Together these used 2.8 vCPU-hours.", "Its runs, timed or not, include those on its pure end members."]}}